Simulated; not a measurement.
{"formula": "RuAsS", "space_group": "P2_1/c", "property": "dielectric response", "method": {"name": "r²SCAN perturbation theory, at 0 K", "program": "dft"}, "notes": ["In our tests on crystals that have gaps under 1.5 eV and no Pb or Bi, the electronic permittivity was up to 40% off.", "The indices and the reflectance, at normal incidence, hold well below the gap and above the vibrations, and the polarisability is by Clausius and Mossotti's relation. A single permittivity is a mean over directions, and the single index and the reflectance follow from the mean electronic permittivity. The principal indices are listed lowest first, and the birefringence is their spread.", "Tensors have x along a and y in the plane of a and b, and a Born tensor is that of the atom at its site's listed position, with a row for each direction of the field.", "The listed frequencies are harmonic, at Γ and transverse, with each degenerate set given once. Stability away from Γ wasn't calculated."], "caution": "Some of these results are doubtful; see the notes after them.", "values": {"static_permittivity": 24.8, "electronic_permittivity": 17.8, "ionic_permittivity": 6.98, "refractive_index": 4.22, "principal_refractive_indices": [4.123, 4.25, 4.289], "birefringence": 0.166, "reflectance_below_the_gap": 0.381, "electronic_polarisability_Å3_per_formula_unit": 9.87, "static_permittivity_tensor": [[23.9, 0, 0.7], [0, 24.8, 0], [0.7, 0, 25.7]], "electronic_permittivity_tensor": [[17.2, 0, 0.4], [0, 18.4, 0], [0.4, 0, 17.9]], "born_charges_e": [{"site": "Ru", "mean": -5.2, "tensor": [[-5.23, -0.04, -0.2], [-0.6, -4.9, 0.54], [0.02, -0.06, -5.46]]}, {"site": "As", "mean": 3.12, "tensor": [[3.07, 0.3, 0.33], [0.31, 2.93, -0.3], [-0.24, 0.01, 3.36]]}, {"site": "S", "mean": 2.08, "tensor": [[2.16, -0.05, -0.13], [0.13, 1.96, -0.27], [0.22, -0.22, 2.11]]}], "infrared_active_frequencies_cm-1": [161, 174, 215, 218, 225, 237, 237, 255, 261, 334, 334, 355, 358, 423, 427], "permittivity_that_each_adds": [0.0, 0.26, 0.78, 0.34, 0.04, 0.01, 1.12, 1.07, 1.67, 0.03, 0.68, 0.22, 0.18, 0.21, 0.37], "other_optical_frequencies_cm-1": [144, 147, 172, 172, 210, 211, 236, 241, 243, 253, 273, 276, 322, 324, 338, 375, 402, 447], "highest_polar_longitudinal_frequency_cm-1": 444}, "structure": {"cell": {"a": 5.924, "b": 5.91, "c": 5.97, "beta": 111.15}, "sites": [["Ru", "4e", 0.216, 0.0052, 0.2036], ["As", "4e", 0.35, 0.6259, 0.1283], ["S", "4e", 0.1573, 0.126, 0.815]], "relaxed_in": "r²SCAN", "starting_structure": "a calculated one from the Materials Project"}, "ground_state": {"method": "r²SCAN", "program": "dft", "energy_above_hull_meV_per_atom": 0, "magnetic_order": "none"}, "notes_on_the_results": {"notes": ["The k-mesh may be coarse for the vibrations. It wasn't refined further, since a small error in their forces would change the static permittivity by under 4%.", "The least direct gap is only 1.31 eV in r²SCAN, whose gaps are usually too narrow, so the electronic permittivity and the figures that grow with it may be too large. In our tests r²SCAN's ε∞ was 7% above measurement in GaAs, but 29% in Cu₂O, whose band edge has d states.", "Of the 6.98 that the ions add to the mean permittivity, 1.67 comes from the vibration at 261 cm⁻¹ (kinetic energy 60% As and 38% Ru), 1.12 from that at 237 cm⁻¹ (73% As and 23% Ru) and 1.07 from that at 255 cm⁻¹ (59% As and 34% Ru). The lowest vibration that adds 0.1 or more is at 174 cm⁻¹ (66% As and 27% Ru), and adds 0.26. The polar vibrations' mean frequency, weighted by what each adds and taken over inverse squares, is 255 cm⁻¹.", "The lowest optical vibration's kinetic energy is 66% As, 24% Ru and 11% S, and the highest one's 94% S.", "The structure's symmetry forbids piezoelectricity.", "The remaining notes are on the crystal's structure and ground state.", "At its size, the gap in r²SCAN is typically 20 to 40% too narrow, by our tests, and can be under half the real one."], "on_the_method": {"known_error": "In our tests against measurements, in r²SCAN, electronic permittivities over 5, in transition metals' compounds, were typically 16% too high (12 crystals), and static ones from 20 to 40 were 16% off (20, mostly measured at room temperature)."}}, "run_times": {"this_property": ["r²SCAN DFPT Γ-point phonons, permittivity and Born charges with their ground state (12 atoms, 128 k-points, further k-points of its own for the field's response): 67 s on 16 vCPUs (AMD EPYC)."]}}